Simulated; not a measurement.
{"formula": "C29H33BNO2P", "space_group": "P1", "property": "spin–orbit splittings at the band edges", "method": {"name": "r²SCAN with spin–orbit coupling", "program": "dft", "known_error": "In our tests on 11 semiconductors with no atom heavier than tellurium, r²SCAN's split-off energies were typically 5% under the measured ones (in Carrier and Wei, arXiv:cond-mat/0403409), while its gaps are usually too narrow, and its spin splittings have had only one test against measurement (Sakano et al., arXiv:1205.3005)."}, "notes": ["The bands, and so the gap, were made self-consistent with spin–orbit coupling, with no atom moved.", "Coordinates of k are in the reciprocal axes of the conventional cell.", "The remaining notes are on the crystal's structure and ground state.", "In a crystal of molecules, the gap in r²SCAN+rVV10 was typically 35 to 45% narrower than by G₀W₀ in our tests."], "values": {"r²SCAN_gap_without_the_coupling_eV": 3.51, "r²SCAN_gap_with_the_coupling_eV": 3.51, "valence_top_at": "zone-boundary point k = (0.5, −0.5, 0)", "conduction_bottom_at": "zone-boundary point k = (0.5, 0, 0)", "valence_spin_splitting_meV": 0, "valence_spin_splitting_coefficient_α_eV_Å": "under 0.05", "conduction_spin_splitting_meV": 0, "conduction_spin_splitting_coefficient_α_eV_Å": "under 0.05"}, "structure": {"cell": {"a": 7.594, "b": 9.191, "c": 10.246, "alpha": 95.06, "beta": 108.44, "gamma": 110.58}, "sites": [["C", "1a", 0, 0, 0], ["C", "1a", -0.0159, 0.3808, 0.9256], ["C", "1a", 0.0137, -0.0003, 0.6391], ["C", "1a", 0.0303, 0.3827, 0.3045], ["C", "1a", 0.0581, 0.995, 0.1422], ["C", "1a", 0.0525, 0.1588, 0.6849], ["C", "1a", 0.1266, 0.3114, 0.4], ["C", "1a", 0.1339, 0.5412, 0.3042], ["C", "1a", 0.1607, 0.9419, 0.6972], ["C", "1a", 0.2, 0.7233, 0.9911], ["C", "1a", 0.2135, 0.4528, 0.9689], ["C", "1a", 0.2377, 0.2615, 0.7885], ["C", "1a", 0.2799, 0.4329, 0.8429], ["C", "1a", 0.3243, 0.3975, 0.4963], ["C", "1a", 0.3318, 0.6288, 0.3977], ["C", "1a", 0.3471, 0.0441, 0.7997], ["C", "1a", 0.3855, 0.2031, 0.8449], ["C", "1a", 0.4267, 0.5564, 0.4957], ["C", "1a", 0.4382, 0.7984, 0.3976], ["C", "1a", 0.4461, 0.9148, 0.4988], ["C", "1a", 0.5289, 0.0755, 0.4988], ["C", "1a", 0.5251, 0.8458, 0.2978], ["C", "1a", 0.6068, 0.1228, 0.3963], ["C", "1a", 0.6068, 0.0084, 0.2982], ["C", "1a", 0.6573, 0.8236, 0.9599], ["C", "1a", 0.7142, 0.8187, 0.1024], ["C", "1a", 0.7261, 0.5755, 0.6752], ["C", "1a", 0.8002, 0.9136, 0.9088], ["C", "1a", 0.9166, 0.9036, 0.1929], ["H", "1a", 0.0485, 0.1884, 0.4023], ["H", "1a", 0.0588, 0.5992, 0.2319], ["H", "1a", 0.0567, 0.6904, 0.0077], ["H", "1a", 0.1109, 0.07, 0.96], ["H", "1a", 0.1302, 0.8177, 0.6615], ["H", "1a", 0.1704, 0.7173, 0.8791], ["H", "1a", 0.2106, 0.4773, 0.6542], ["H", "1a", 0.214, 0.062, 0.2136], ["H", "1a", 0.2777, 0.3898, 0.0433], ["H", "1a", 0.2942, 0.8466, 0.0478], ["H", "1a", 0.3833, 0.8772, 0.5773], ["H", "1a", 0.3965, 0.3395, 0.5699], ["H", "1a", 0.4451, 0.5005, 0.8839], ["H", "1a", 0.4633, 0.0005, 0.8447], ["H", "1a", 0.5304, 0.2828, 0.9254], ["H", "1a", 0.532, 0.1626, 0.579], ["H", "1a", 0.5012, 0.7569, 0.8883], ["H", "1a", 0.4979, 0.4385, 0.2656], ["H", "1a", 0.6678, 0.2476, 0.3925], ["H", "1a", 0.6678, 0.4907, 0.1447], ["H", "1a", 0.671, 0.0459, 0.2201], ["H", "1a", 0.6504, 0.5251, 0.7457], ["H", "1a", 0.7449, 0.4826, 0.6134], ["H", "1a", 0.7782, 0.6185, 0.3434], ["H", "1a", 0.7552, 0.9156, 0.7976], ["H", "1a", 0.8733, 0.6693, 0.7382], ["H", "1a", 0.8752, 0.3176, 0.2314], ["H", "1a", 0.8682, 0.9203, 0.5595], ["H", "1a", 0.9118, 0.4313, 0.8431], ["H", "1a", 0.9242, 0.2524, 0.8852], ["H", "1a", 0.963, 0.8987, 0.3037], ["H", "1a", 0.9388, 0.2044, 0.6394], ["H", "1a", 0.9438, 0.4012, 0.0166], ["B", "1a", 0.6262, 0.5405, 0.2402], ["P", "1a", 0.5322, 0.6973, 0.1706], ["O", "1a", 0.1835, 0.5013, 0.7381], ["O", "1a", 0.6181, 0.6499, 0.5854], ["N", "1a", 0.303, 0.621, 0.0437]], "relaxed_in": "r²SCAN+rVV10", "starting_structure": "a measured one from the Crystallography Open Database"}, "ground_state": {"method": "r²SCAN+rVV10", "program": "dft", "energy_above_hull_meV_per_atom": 217, "magnetic_order": "none"}, "notes_on_the_results": {"notes": ["Without the coupling, neither edge is a threefold level that lies clear of the other bands, so no split-off energy is given.", "Spins at the valence edge: the band's two branches lie within 1 meV of each other. Near the zone-boundary point k = (0.5, −0.5, 0) they have no splitting that is linear in k, or one with a coefficient under 0.05 eV Å.", "Spins at the conduction edge: the band's two branches lie within 1 meV of each other. Near the zone-boundary point k = (0.5, 0, 0) they have no splitting that is linear in k, or one with a coefficient under 0.05 eV Å."]}, "run_times": {"this_property": ["r²SCAN single point, 2 runs (67 atoms): 22 s (18 k-points) and 58 s (72 k-points) on 16 vCPUs (Intel Xeon).", "r²SCAN single point with band energies, 3 runs (67 atoms, 18 k-points): from 17 s (bands at 30 k-points) to 70 s (bands at 81 k-points) on 16 vCPUs, summing to 1.9 min.", "r²SCAN+SOC single point with band energies (67 atoms, 18 k-points, with a search for the band edges over many further k-points): 95 s on 16 vCPUs (AMD EPYC).", "Together these used 78 vCPU-minutes."]}}